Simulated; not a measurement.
{"formula": "Rb3Ca2Br7", "space_group": "I4/mmm", "property": "refractive index and optical absorption", "method": {"name": "r²SCAN+rVV10 by independent particles, moved to HSE06's gap, without excitons, local fields, phonons or spin–orbit coupling", "program": "dft", "known_error": "In our tests on 54 crystals with direct gaps over 1.2 eV, it missed the refractive index measured below the gap by 3% on average, while Abbe numbers were about a quarter too high, and absorption near the edge was often only half the measured."}, "notes": ["The onsets rest on HSE06's gap, which is too narrow in such halides, and leave out excitons, which lower a real edge and so take back part of that error. In our tests on five, that gap lay from 1.5 eV under the measured edge of absorption to 0.3 above it.", "The remaining notes are on the crystal's structure and ground state.", "The gap of a halide in r²SCAN+rVV10 is typically 25 to 35% too narrow, by our tests."], "caution": "Some of these results are doubtful; see the notes after them.", "structure": {"cell": {"a": 5.605, "c": 28.167}, "sites": [["Rb", "2a", 0, 0, 0], ["Rb", "4e", 0, 0, 0.1803], ["Ca", "4e", 0, 0, 0.3985], ["Br", "2b", 0, 0, 0.5], ["Br", "4e", 0, 0, 0.2988], ["Br", "8g", 0, 0.5, 0.0964]], "relaxed_in": "r²SCAN+rVV10", "starting_structure": "a calculated one, made by putting other elements into a structure from the Materials Project or the Crystallography Open Database and relaxing it with the learned potential PET-OMat"}, "values": {"refractive_index_at_long_wavelengths": 1.68, "electronic_permittivity": 2.81, "refractive_index_at_589_nm": 1.71, "refractive_index_at_589_nm_by_polarisation": {"across c": 1.7, "along c": 1.71}, "birefringence_at_long_wavelengths": 0.004, "birefringence_at_589_nm": 0.004, "abbe_number": 35, "onset_of_direct_absorption_at_1_per_μm_eV": 5.59, "onset_above_band_gap_eV": 0.26, "onset_of_direct_absorption_at_10_per_μm_eV": 6.34, "direct_absorption_at_589_nm_per_μm": 0, "efficiency_of_an_ideal_solar_cell_0.5_μm_thick_by_direct_absorption_percent": 0.0}, "ground_state": {"method": "r²SCAN+rVV10", "program": "dft", "energy_above_hull_meV_per_atom": 35, "magnetic_order": "none"}, "notes_on_the_results": {"notes": ["Every transition is moved up by 0.58 eV, which makes the least direct gap 5.56 eV, as in HSE06. The band gap in HSE06 is 5.33 eV, and without phonons nothing is absorbed between the two.", "The transition across r²SCAN+rVV10's least direct gap, at Γ, is allowed: its Kane energy 2|p|²/m is 3.79 eV, as a mean over polarisations (5.7 across c and 0.00 along c). That is summed over the 2 transitions within about 0.03 eV of the lowest. Another strong transition lies only 0.05 eV higher, and isn't counted.", "The polarisations' onsets lie close together: their spread, from where one reaches 1 per μm to where all do, is 0.05 eV.", "Up to 13 eV, the mean ε₂, smoothed by 0.1 eV, has peaks of 3.9 at 7.2 eV, 3.6 at 8.4 eV and 4.1 at 9.4 eV.", "Spin–orbit coupling, which is left out, narrows the band gap by 0.06 eV, and may move the onsets by as much."]}, "run_times": {"this_property": ["HSE06 single point with band energies (12 atoms, 25 k-points, bands at 4 k-points): 18 s on 16 vCPUs (Intel Xeon).", "r²SCAN+rVV10 single point with independent-particle optics (12 atoms, 49 k-points, 133 bands, k·p interpolation between the k-points): 93 s on 4 vCPUs (Intel Xeon).", "r²SCAN+rVV10 single point with independent-particle optics (12 atoms, 49 k-points, 1 k-point for the optics, 50 empty bands): 35 s on 4 vCPUs (Intel Xeon).", "Together these used 13 vCPU-minutes."]}}